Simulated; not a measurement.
{"material": "amorphous Ge₃₂Sb₁₁Te₅₇", "family": "selector and phase-change alloys", "design": {"base": "Te", "second": "Sb", "second_percent": 11, "third": "Ge", "third_percent": 32, "fourth": null, "fourth_percent": 0}, "nominal_atomic_percent": {"Ge": 32.0, "Sb": 11.0, "Te": 57.0}, "method": "One cell of this glass, which learned potentials quenched from the melt and DFT then relaxed. One cell's values scatter about the glass's. The melts were cooled under a load, which was chosen to bring six trial glasses near their measured densities. So fast a quench leaves more disorder than a real glass has, and the composition may really crystallise or unmix. The cells were relaxed in r²SCAN+rVV10 at one k-point, without spin, first by VASP and then more tightly by our DFT code, which moved this cell's atoms by up to 0.09 Å. The density, the neighbours, the spectrum and HSE06's levels are our DFT code's, of the cells as it left them. The moduli, the formation energy and any dielectric constant are VASP's, of the cells as VASP had left them. A cell counts as relaxed if no force is over 0.15 eV/Å. A learned potential proposes how the ions follow a strain or a field, and directions in which it slides are pinned. That can leave one cell's modulus a fifth too high. The moduli are Voigt's averages, an upper bound. Neighbours are counted within 0.4 Å of the sum of their covalent radii but not across four-membered rings, and their means are over the atoms. The mean bond length averages each kind of bond's median. The formation energy is from the elements' crystals and molecules, whose runs had their own cutoff and k-meshes, with no correction. The electrons' responses are plain r²SCAN's. The spectrum is our DFT code's, of independent electrons on a 2×2×2 mesh, with the empty bands raised by HSE06's shift. Tauc's line is fitted where α is 100,000 to 400,000 per cm. The index is at 1550 nm, from that spectrum alone. The index leaves out the defects' absorption, below the Tauc gap or under 0.25 eV in r²SCAN. A nearly gapless cell's index can be a fifth from the others'. In plain r²SCAN this cell's gap is 0.31 eV at Γ, but 0.01 eV on the spectrum's mesh, so a gap at Γ overstates its band gap.", "check_against_measurements": {"summary": "Against measurements on chalcogenide films and glasses, this method's mean error, and its root-mean-square error in a change, were: density 3% low and 4% (32 cases, and 1 with no value); Young's modulus 14% low and 20% (32 cases); index 7% high and 11% (18 cases); dielectric constant κ 4% high and 24% (8 cases, and 2 with no value); Tauc gap 22% low and 29% (27 cases). Over amorphous materials of all sorts, they were 1% high and 2% for 50 bond lengths, and 1% high and 13% for 53 coordination numbers. Between like materials the Tauc gap did no better than predicting no change. There were too few cases to judge dielectric constant κ. No formation energy or thermal conductivity was compared. The check didn't have our DFT code's relaxation, spectra and levels, so the errors with those are untested.", "properties": {"density": {"bar": "met", "least_change_taken_as_resolved": "10%"}, "Young's modulus": {"bar": "missed, with an error in a change of 20%, against a bar of 13% and 44% for predicting no change", "least_change_taken_as_resolved": "22%"}, "refractive index": {"bar": "missed, with an error in a change of 11%, against a bar of 3.5% and 22% for predicting no change", "least_change_taken_as_resolved": "13%"}, "mean bond length": {"bar": "missed, with an error in a change of 2.7% among films, against a bar of 2% and 22% for predicting no change", "least_change_taken_as_resolved": "4%"}, "mean coordination number": {"bar": "missed, with an error in a change of 13% (15% among films), against a bar of 10% and 69% for predicting no change", "least_change_taken_as_resolved": "17%"}}, "failed": {"Tauc gap, between like materials": "an error in a change of 29%, against a bar of 9% and 24% for predicting no change"}}, "atoms_in_the_cell": {"Ge": 33, "Sb": 12, "Te": 59}, "density_g_per_cm3": 5.68, "youngs_modulus_gpa": null, "mean_coordination": 2.942, "mean_bond_length_angstrom": 2.795, "formation_energy_ev_per_atom": 0.034, "refractive_index": 4.909, "tauc_gap_ev": 0.341, "bulk_modulus_gpa": null, "shear_modulus_gpa": null, "hse06_gap_between_levels_at_gamma_ev": 0.42, "failures": ["It gave no response to a field. As VASP had left it, its gap in r²SCAN is under 0.25 eV, which is too narrow for a finite field."], "structure_from_the_learned_potential": {"cubic_cell_side_angstrom": 14.814, "positions_angstrom": {"Ge": [[8.921, 8.405, 2.343], [1.377, 9.293, 7.414], [4.575, 11.479, 7.182], [12.029, 9.894, 11.68], [1.135, 5.25, 6.672], [8.598, 2.074, 3.754], [12.89, 1.201, 3.63], [1.397, 1.326, 5.702], [11.045, 0.511, 0.325], [1.184, 6.255, 14.752], [0.313, 13.819, 0.84], [6.285, 0.806, 14.02], [7.781, 13.098, 2.414], [12.423, 6.332, 7.484], [2.367, 0.647, 12.655], [8.501, 5.84, 5.02], [11.278, 7.207, 12.539], [4.714, 14.617, 4.364], [10.956, 13.386, 9.904], [4.026, 3.944, 13.835], [7.399, 3.924, 11.661], [4.747, 0.408, 8.151], [8.713, 4.932, 1.218], [4.26, 8.943, 10.217], [13.751, 13.648, 6.486], [3.612, 11.715, 14.656], [11.474, 0.776, 8.68], [9.846, 2.952, 11.445], [7.914, 13.838, 6.578], [8.121, 9.732, 5.567], [12.67, 10.482, 8.234], [13.187, 2.44, 7.425], [9.247, 3.718, 7.925]], "Sb": [[4.487, 7.522, 6.298], [8.223, 7.153, 8.9], [13.348, 7.304, 2.786], [13.213, 3.749, 13.386], [14.032, 9.73, 14.443], [2.526, 4.838, 11.793], [5.618, 12.728, 13.146], [4.395, 3.763, 5.264], [10.656, 11.212, 1.278], [5.026, 7.98, 14.021], [4.509, 4.606, 9.672], [9.221, 12.738, 11.942]], "Te": [[3.737, 5.693, 0.94], [6.327, 9.248, 8.081], [8.938, 0.607, 13.277], [6.061, 10.127, 12.047], [6.765, 8.011, 3.969], [2.86, 2.955, 7.582], [14.261, 3.21, 5.017], [10.503, 5.107, 9.738], [9.617, 9.912, 10.462], [10.132, 11.505, 8.107], [13.779, 6.285, 12.162], [9.958, 7.843, 6.714], [3.079, 1.971, 3.542], [10.362, 6.202, 3.025], [3.845, 13.855, 11.225], [8.864, 1.397, 9.038], [0.23, 13.97, 13.06], [13.294, 8.224, 9.362], [0.96, 8.487, 1.535], [2.823, 5.935, 4.376], [10.561, 2.678, 1.905], [5.667, 2.169, 10.669], [6.166, 6.35, 11.394], [1.203, 2.442, 11.177], [6.653, 3.55, 14.203], [3.21, 1.676, 0.06], [6.379, 1.237, 6.065], [14.289, 4.88, 1.716], [11.549, 12.295, 13.413], [14.204, 4.467, 8.823], [14.201, 1.416, 1.276], [0.038, 0.353, 8.295], [6.946, 4.181, 3.248], [7.897, 7.338, 14.693], [1.717, 11.057, 12.938], [6.528, 13.06, 8.784], [10.562, 4.77, 13.654], [10.405, 3.593, 5.655], [13.756, 11.7, 1.716], [2.371, 8.344, 12.498], [6.681, 12.199, 4.66], [14.273, 7.399, 5.643], [3.093, 13.714, 6.453], [2.744, 13.307, 1.734], [13.283, 12.028, 10.284], [11.591, 8.261, 0.252], [7.769, 11.117, 0.746], [10.342, 13.779, 2.538], [2.757, 10.991, 9.197], [4.391, 9.775, 1.349], [10.525, 10.107, 4.037], [11.192, 14.122, 6.303], [14.124, 11.083, 6.179], [2.599, 6.916, 8.479], [3.071, 9.752, 5.276], [12.345, 1.764, 11.453], [0.034, 14.135, 4.203], [6.575, 0.527, 1.921], [6.948, 4.945, 7.496]]}}, "structure_relaxed_by_dft": {"cubic_cell_side_angstrom": 14.931, "positions_angstrom": {"Ge": [[8.848, 8.117, 2.542], [1.33, 9.503, 7.603], [4.609, 11.503, 7.295], [12.156, 9.593, 11.475], [1.121, 5.25, 6.752], [8.36, 1.741, 3.619], [12.96, 1.078, 3.899], [1.522, 1.171, 5.834], [11.092, 0.503, 0.425], [1.188, 6.259, 0.13], [0.202, 13.862, 0.827], [6.171, 1.246, 13.041], [7.8, 13.222, 2.369], [12.228, 6.041, 7.543], [2.293, 0.832, 12.793], [8.678, 5.681, 5.114], [11.497, 7.113, 12.753], [4.873, 14.715, 4.22], [11.071, 13.397, 9.95], [4.05, 4.101, 13.986], [7.697, 4.387, 11.814], [4.752, 0.331, 8.158], [8.94, 4.687, 1.192], [4.156, 9.125, 10.457], [13.914, 13.606, 6.555], [3.627, 11.995, 14.823], [11.654, 0.642, 8.658], [10.083, 2.923, 11.646], [7.905, 13.786, 6.563], [7.999, 9.654, 5.688], [12.678, 10.408, 8.227], [13.382, 2.336, 7.466], [9.444, 3.812, 8.116]], "Sb": [[4.326, 7.536, 6.477], [8.423, 7.319, 8.938], [13.549, 7.358, 2.933], [13.625, 3.666, 13.329], [14.166, 9.762, 14.563], [2.618, 5.016, 11.903], [5.6, 13.06, 13.303], [4.468, 3.786, 5.44], [10.695, 11.366, 0.976], [5.13, 8.299, 14.177], [4.473, 4.858, 9.722], [9.354, 13.016, 12.111]], "Te": [[3.83, 5.893, 0.944], [6.34, 9.316, 8.014], [8.912, 0.784, 13.167], [5.992, 10.486, 12.13], [6.762, 7.749, 4.125], [2.905, 2.907, 7.749], [14.509, 3.116, 5.076], [10.587, 5.365, 9.919], [9.637, 9.944, 10.51], [10.157, 11.529, 8.151], [14.043, 6.296, 12.242], [10.101, 8.003, 6.704], [3.196, 1.992, 3.7], [10.507, 6.124, 2.962], [3.872, 14.271, 11.315], [9.136, 1.409, 9.092], [0.158, 14.239, 13.156], [13.365, 8.162, 9.431], [0.989, 8.564, 1.589], [2.753, 5.896, 4.537], [10.586, 2.591, 2.103], [6.13, 2.495, 10.594], [6.128, 6.612, 11.372], [1.147, 2.673, 11.271], [6.663, 3.665, 14.267], [3.076, 1.902, 0.091], [6.449, 1.148, 6.079], [14.46, 4.909, 1.932], [11.744, 12.69, 13.494], [14.111, 4.391, 8.938], [13.806, 1.18, 1.307], [0.103, 0.248, 8.37], [7.071, 4.087, 3.313], [8.04, 7.582, 0.13], [1.75, 11.323, 13.088], [6.56, 13.141, 8.804], [10.918, 4.609, 13.858], [10.883, 3.876, 5.975], [13.737, 11.727, 1.695], [2.438, 8.599, 12.668], [6.669, 12.176, 4.622], [14.282, 7.264, 5.747], [3.235, 13.767, 6.417], [2.664, 13.554, 1.774], [13.322, 11.937, 10.33], [11.773, 8.332, 0.259], [7.822, 11.5, 0.422], [10.425, 13.782, 2.608], [2.765, 11.198, 9.317], [4.466, 10.054, 1.381], [10.195, 10.064, 3.63], [11.354, 14.09, 6.358], [14.168, 11.032, 6.143], [2.443, 7.008, 8.7], [2.97, 9.773, 5.434], [12.54, 1.691, 11.559], [0.065, 14.183, 4.257], [6.629, 0.588, 1.844], [7.158, 4.985, 7.57]]}}, "structure_as_vasp_had_left_it": {"cubic_cell_side_angstrom": 14.942, "positions_angstrom": {"Ge": [[8.87, 8.129, 2.548], [1.323, 9.48, 7.591], [4.595, 11.487, 7.277], [12.185, 9.627, 11.499], [1.129, 5.237, 6.748], [8.366, 1.745, 3.627], [12.959, 1.09, 3.888], [1.51, 1.166, 5.844], [11.115, 0.514, 0.407], [1.193, 6.287, 0.12], [0.202, 13.883, 0.837], [6.198, 1.231, 13.139], [7.802, 13.234, 2.352], [12.253, 6.057, 7.566], [2.287, 0.841, 12.802], [8.686, 5.693, 5.132], [11.497, 7.125, 12.766], [4.875, 14.716, 4.237], [11.077, 13.404, 9.959], [4.053, 4.111, 13.987], [7.685, 4.36, 11.804], [4.763, 0.322, 8.183], [8.951, 4.71, 1.194], [4.167, 9.109, 10.446], [13.902, 13.611, 6.553], [3.627, 12.019, 14.819], [11.641, 0.644, 8.663], [10.086, 2.931, 11.664], [7.912, 13.782, 6.571], [8.018, 9.676, 5.696], [12.668, 10.392, 8.217], [13.372, 2.339, 7.457], [9.454, 3.816, 8.138]], "Sb": [[4.345, 7.529, 6.48], [8.43, 7.33, 8.961], [13.558, 7.374, 2.93], [13.645, 3.664, 13.33], [14.183, 9.789, 14.576], [2.607, 5.04, 11.911], [5.595, 13.081, 13.279], [4.482, 3.772, 5.451], [10.708, 11.378, 0.975], [5.133, 8.317, 14.163], [4.474, 4.831, 9.735], [9.354, 12.993, 12.116]], "Te": [[3.835, 5.907, 0.936], [6.344, 9.319, 8.024], [8.939, 0.772, 13.186], [5.995, 10.492, 12.118], [6.779, 7.766, 4.127], [2.904, 2.897, 7.766], [14.515, 3.126, 5.074], [10.604, 5.374, 9.936], [9.653, 9.96, 10.532], [10.149, 11.555, 8.153], [14.046, 6.303, 12.228], [10.115, 8.012, 6.72], [3.193, 1.984, 3.706], [10.527, 6.13, 2.985], [3.84, 14.276, 11.302], [9.119, 1.415, 9.115], [0.155, 14.243, 13.171], [13.4, 8.16, 9.459], [0.999, 8.59, 1.597], [2.768, 5.889, 4.535], [10.595, 2.595, 2.099], [6.091, 2.452, 10.653], [6.125, 6.607, 11.378], [1.129, 2.687, 11.283], [6.68, 3.687, 14.288], [3.089, 1.906, 0.09], [6.461, 1.147, 6.092], [14.478, 4.922, 1.93], [11.76, 12.674, 13.492], [14.126, 4.383, 8.94], [13.844, 1.209, 1.307], [0.08, 0.242, 8.375], [7.074, 4.099, 3.325], [8.065, 7.599, 0.13], [1.743, 11.345, 13.085], [6.567, 13.14, 8.815], [10.932, 4.62, 13.878], [10.884, 3.873, 5.989], [13.742, 11.747, 1.712], [2.448, 8.608, 12.681], [6.674, 12.176, 4.613], [14.305, 7.269, 5.753], [3.234, 13.776, 6.432], [2.669, 13.565, 1.777], [13.339, 11.946, 10.309], [11.79, 8.344, 0.268], [7.834, 11.518, 0.393], [10.428, 13.806, 2.592], [2.757, 11.181, 9.313], [4.472, 10.076, 1.364], [10.21, 10.082, 3.642], [11.332, 14.091, 6.357], [14.178, 11.035, 6.143], [2.457, 6.999, 8.702], [2.984, 9.766, 5.421], [12.549, 1.689, 11.56], [0.056, 14.193, 4.257], [6.62, 0.596, 1.85], [7.164, 4.989, 7.596]]}}, "notes_on_the_results": {"why_null": "Values of youngs_modulus_gpa, bulk_modulus_gpa and shear_modulus_gpa that aren't known to be sound are left out."}, "run_times": ["melt and quench on a learned NEP in LAMMPS, and an anneal on PET-MAD-S 1.6, 6 runs (96 to 104 atoms): 707 to 1,125 s each on 4 vCPUs (Intel Xeon).", "r²SCAN+rVV10 relaxation in our DFT code, 6 runs (96 to 104 atoms): 87 to 166 s each on 8 vCPUs (AMD EPYC).", "r²SCAN optical spectrum and HSE06 levels in our DFT code, 6 runs (96 to 104 atoms): 124 to 237 s each on 16 vCPUs (AMD EPYC, Intel Xeon)."]}